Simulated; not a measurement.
{"formula": "C14H16N2O6Zn", "space_group": "P2_1/c", "property": "Bader charges", "method": {"name": "r²SCAN+rVV10, with Bader's analysis of the density", "program": "our DFT code", "known_error": "In our tests on over 100 crystals, our DFT code's and VASP's mean charges of an element differed by 0.01 e in the median, and by about 0.3 e at most, in perchlorates, where our DFT code's match a calculation with all the electrons."}, "notes": ["Sites are numbered by element in the order of the structure's list, and are given only where an element's atoms differ by 0.05 e or more.", "A Bader charge is not an oxidation state: in a salt it's usually smaller, and in an alloy it also counts how the atoms share the space.", "Our own script averages the atoms' charges, and gives any maximum of the density on a bond between two like atoms of a non-metal or metalloid to those atoms.", "The remaining notes are on the crystal's structure and ground state.", "The gap in r²SCAN+rVV10 is typically 20 to 30% too narrow, by our tests."], "values": {"mean_charges_e": {"N": -1.34, "H": 0.22, "Zn": 1.4, "C": 0.39, "O": -1.27}, "charges_of_unlike_sites_e": {"H1": 0.63, "H2": 0.64, "H3": 0.1, "H4": 0.07, "H5": 0.12, "H6": 0.04, "H7": 0.09, "H8": 0.07, "C1": 1.73, "C2": -0.01, "C3": 0.54, "C4": -0.04, "C5": 0.52, "C6": -0.01, "C7": -0.03}, "mean_basin_volumes_Å3": {"N": 13.5, "H": 5.0, "Zn": 8.9, "C": 9.3, "O": 16.3}}, "structure": {"cell": {"a": 9.093, "b": 8.438, "c": 11.065, "beta": 125}, "sites": [["N", "4e", 0.2578, 0.0678, 0.0546], ["H", "4e", 0.0181, 0.1543, 0.1997], ["H", "4e", 0.0918, -0.0132, 0.2865], ["H", "4e", 0.1475, 0.1762, 0.854], ["H", "4e", 0.1727, 0.0424, 0.6396], ["H", "4e", 0.2796, 0.7056, 0.3432], ["H", "4e", 0.2992, 0.0432, 0.5646], ["H", "4e", 0.389, 0.535, 0.76], ["H", "4e", 0.4395, 0.227, 0.4117], ["Zn", "2a", 0, 0, 0], ["C", "4e", 0.1449, 0.6684, 0.024], ["C", "4e", 0.2599, 0.5299, 0.1229], ["C", "4e", 0.2717, 0.1518, 0.9594], ["C", "4e", 0.4093, 0.6669, 0.3714], ["C", "4e", 0.4077, 0.0331, 0.1866], ["C", "4e", 0.4219, 0.5789, 0.2708], ["C", "4e", 0.4356, 0.2047, -0.0073], ["O", "4e", 0.0932, 0.0612, 0.2186], ["O", "4e", 0.0987, 0.6689, 0.8923], ["O", "4e", 0.1008, 0.7287, 0.5797]], "relaxed_in": "r²SCAN+rVV10", "starting_structure": "a measured one from the Crystallography Open Database"}, "ground_state": {"method": "r²SCAN+rVV10", "program": "our DFT code", "energy_above_hull_meV_per_atom": 144, "magnetic_order": "none"}, "notes_on_the_results": {"notes": ["The remaining notes are on the crystal's structure and ground state.", "Its volume ends 5% smaller than in the measured structure from which it began. The calculation leaves out thermal and zero-point expansion."]}, "run_times": {"this_property": ["Our DFT code, r²SCAN+rVV10 single point with Bader charges (78 atoms, 60 k-points): 39 s on 16 vCPUs (AMD EPYC)."]}}